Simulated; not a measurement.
{"formula": "BiUTiO6", "space_group": "P-31c", "property": "Bader charges", "method": {"name": "r²SCAN+U (U = 1 eV on uranium and 1.4 eV on Ti), with Bader's analysis of the density", "program": "our DFT code", "known_error": "In our tests on over 100 crystals, our DFT code's and VASP's mean charges of an element differed by 0.01 e in the median, and by about 0.3 e at most, in perchlorates, where our DFT code's match a calculation with all the electrons."}, "notes": ["A Bader charge is not an oxidation state: in a salt it's usually smaller, and in an alloy it also counts how the atoms share the space.", "Our own script averages the atoms' charges, and gives any maximum of the density on a bond between two like atoms of a non-metal or metalloid to those atoms.", "The values leave out spin–orbit coupling.", "The remaining notes are on the crystal's structure and ground state.", "The ground state's moments on uranium are the spins alone, without the orbital moments that spin–orbit coupling brings. The real moments on uranium, and their order, may be quite different, or they may vanish.", "In our tests on UO₂, CeO₂ and CeF₃, the gap in r²SCAN+U was about 1 to 3 eV too narrow (against the measured gaps in Chen and Kaltsoyannis, J. Phys. Chem. C 126, 11426, 2022; Lukens et al., Chemical Science, 2023; and Itoh et al., Journal of Luminescence, 2009).", "With spin–orbit coupling a gap in r²SCAN+U is usually too narrow, so it needn't be nearer the real one than the gap without.", "r²SCAN+U can choose the wrong magnetic order, or give one to a crystal that really has none."], "caution": "The crystal's structure or ground state is in some doubt; see the notes after the results.", "structure": {"cell": {"a": 5.498, "c": 9.644}, "sites": [["Bi", "2b", 0, 0, 0], ["U", "2c", "1/3", "2/3", 0.25], ["Ti", "2d", "2/3", "1/3", 0.25], ["O", "12i", 0.0235, 0.3717, 0.6393]], "relaxed_in": "r²SCAN+U (U = 1 eV on uranium and 1.4 eV on Ti)", "starting_structure": "a calculated one from the Alexandria database"}, "values": {"mean_charges_e": {"Bi": 2.07, "U": 2.82, "Ti": 2.37, "O": -1.21}, "mean_basin_volumes_Å3": {"Bi": 18.2, "U": 15.6, "Ti": 6.9, "O": 14.2}}, "ground_state": {"method": "r²SCAN+U", "program": "our DFT code", "energy_above_hull_meV_per_atom": 49, "magnetic_order": "ferromagnetic", "kind_of_order_is_decided_in_this_method": false}, "notes_on_the_results": {"notes": ["The remaining notes are on the crystal's structure and ground state.", "The magnetic order is undecided, since the lowest states are too close to rank with confidence.", "The gap depends on the order: in r²SCAN+U and on the same k-points, another state, with opposed spins and no net moment, has a gap that is 0.07 eV wider."]}, "run_times": {"this_property": ["Our DFT code, r²SCAN+U single point with Bader charges (18 atoms, 196 k-points, spin-polarised): 11 s on 16 vCPUs (AMD EPYC)."]}}